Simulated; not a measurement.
{"formula": "Sc4FeSb", "space_group": "C2/c", "property": "relaxed structure and formation energy", "method": {"name": "r²SCAN", "program": "dft", "known_error": "On magnetic metals in our tests, it missed measured formation enthalpies by 0.08 eV per atom and volumes by 2% on average. Its competing phases and elements may have used any of our builds. Put on one zero, their energies agreed within 0.13 meV per atom in nine of ten, but about one magnetic run in fifty ended in another state."}, "notes": ["A learned potential took the relaxation's first steps, and DFT finished it. No distortion of lower symmetry was looked for, except any that an order of spins or orbitals brings, so the crystal may be unstable against one.", "The values with spin–orbit coupling rest on a further run, with no atom moved and the spins started along c. All the others leave it out.", "The hull is built from a list of measured and predicted phases of these elements, in the same method. Most of those were relaxed by a learned potential and then loosely by DFT, which in a few left the potential's cell as it was.", "In our tests the cohesive energies of 22 transition metals missed by 0.4 eV per atom on average, and a compound carries its elements' errors in proportion.", "The states at the Fermi level are averaged over about 0.1 eV.", "A label such as Sc1 counts that element's sites, in the structure's order.", "Our list of phases has no other structure of this formula, so none was compared.", "r²SCAN puts the magnetic metals Cr, Fe and Co too low in energy beside many of their compounds, so one that has been made can seem unstable, most of all where that element is among its competing phases. In our tests, the formation energies of CoSb, Co₂P, Zr₂Co, HfCo₂, FeGe, FeSi and Cr₃Si lay about 0.1 to 0.2 eV per atom above measured ones, but those of Pt's alloys with Cr or Fe (CrPt₃, FePt, FePt₃ and Fe₃Pt) lay about as far below.", "r²SCAN can give a metal moments that are too large, or that the real one lacks, and can choose the wrong order."], "values": {"formation_energy_eV_per_atom": -0.411, "energy_above_hull_meV_per_atom": 80, "cohesive_energy_eV_per_atom": 4.3, "band_gap_eV": 0.0, "states_at_fermi_level_per_eV_per_atom": 0.56, "unenhanced_sommerfeld_coefficient_mJ_per_K2_per_mol_of_atoms": 1.31, "density_g_per_cm3": 4.5, "volume_Å3_per_atom": 21.96, "magnetic_order": "ferrimagnetic", "kind_of_order_is_decided_in_this_method": true, "net_moment_μB_per_formula_unit": 0.81, "formation_energy_with_spin_orbit_eV_per_atom": -0.411, "band_gap_with_spin_orbit_eV": 0.0, "states_at_fermi_level_with_spin_orbit_per_eV_per_atom": 0.56, "dimensions_of_bonding": 3, "is_polar": false, "nearest_neighbours_Å": {"Sc–Fe": 2.66, "Sc–Sb": 3.02}, "neighbours": {"Sc1": "2 Fe at 2.66 and 2.68 Å (62° apart), 2 Sb at 3.02 and 3.04 Å and 8 Sc at 3.18 to 3.55 Å", "Sc2": "2 Fe at 2.67 and 2.74 Å (61° apart), 3 Sb (1 at 3.02, 1 at 3.18 and 1 at 3.42 Å) and 8 Sc at 3.19 to 3.55 Å", "Fe": "8 Sc at 2.66 to 2.74 Å and 2 Fe at 2.76 Å", "Sb": "10 Sc at 3.02 to 3.42 Å"}, "lowest_mixture_of_other_formulas": [{"formula": "Sc2Sb", "space_group": "P4/nmm", "share_of_atoms": 0.5, "formation_energy_eV_per_atom": -0.899, "structure_is_from": "the Materials Project"}, {"formula": "ScFe2", "space_group": "Fd-3m", "share_of_atoms": 0.25, "formation_energy_eV_per_atom": -0.164, "structure_is_from": "the Materials Project"}, {"formula": "Sc", "share_of_atoms": 0.25}], "energy_above_that_mixture_meV_per_atom": 80}, "structure": {"cell": {"a": 8.254, "b": 12.534, "c": 5.522, "beta": 112.66}, "sites": [["Sc", "8f", 0.1082, 0.1699, 0.0658], ["Sc", "8f", 0.2201, 0.4267, 0.3508], ["Fe", "4e", 0, -0.0001, 0.25], ["Sb", "4e", 0, 0.627, 0.25]], "relaxed_in": "r²SCAN", "before_relaxation": {"source": "a calculated one from the Alexandria database", "space_group": "C2/c", "cell": {"a": 8.279, "b": 12.37, "c": 5.59, "beta": 112.6}, "sites": [["Sc", "8f", 0.1076, 0.1628, 0.0623], ["Sc", "8f", 0.2243, 0.4286, 0.3542], ["Fe", "4e", 0, 0, 0.25], ["Sb", "4e", 0, 0.6295, 0.25]]}}, "notes_on_the_results": {"notes": ["The formation energy is relative to hcp Sc (ferromagnetic in r²SCAN, unlike the real metal; the moments lower that metal by about 40 meV per Sc atom), ferromagnetic bcc Fe and rhombohedral Sb."]}, "run_times": {"relaxation_and_ground_state": ["The learned potential PET-OMat, first guess at the structure, which DFT may not use (12 atoms): 12 s on 4 vCPUs (AMD EPYC).", "r²SCAN single point, 2 runs (12 atoms): 23 s (175 k-points, light settings) and 33 s (36 k-points, spin-polarised) on 4 vCPUs (AMD EPYC).", "r²SCAN single point, 20 runs (spin-polarised): from 16 s (12 atoms, 175 k-points, light settings) to 2.2 min (24 atoms, 96 k-points, light settings) on 16 vCPUs, summing to 20 min.", "r²SCAN relaxation, 3 runs: from 24 s (12 atoms, 175 k-points, 7 steps) to 2.6 min (24 atoms, 90 k-points, spin-polarised, 6 steps) on 16 vCPUs, summing to 3.8 min.", "r²SCAN single point, 4 runs (12 atoms, spin-polarised, light settings): from 41 s to 3.0 min (both of those: 175 k-points) on 16 vCPUs (AMD EPYC), summing to 5.2 min.", "r²SCAN single point with band energies (12 atoms, 320 k-points, bands at 277 k-points, spin-polarised): 35 s on 16 vCPUs (AMD EPYC).", "r²SCAN single point with density of states (12 atoms, 90 k-points, 720-point k-mesh for the density of states, spin-polarised): 37 s on 16 vCPUs (AMD EPYC).", "r²SCAN+SOC single point with density of states (12 atoms, 90 k-points, 720-point k-mesh for the density of states): 2.4 min on 16 vCPUs (AMD EPYC).", "Together these used 8.6 vCPU-hours."]}}